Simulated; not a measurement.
{"formula": "K2PbPuCl8", "space_group": "Pmmm", "property": "relaxed structure and formation energy", "method": {"name": "r²SCAN+rVV10", "program": "dft", "known_error": "On compounds of Pa to Cm in our tests, with or without rVV10, it missed over 50 measured formation enthalpies by 0.07 to 0.08 eV per atom and 147 volumes by 2.2% on average."}, "notes": ["A learned potential took the relaxation's first steps, and DFT finished it. No distortion of lower symmetry was looked for, except any that an order of spins or orbitals brings, so the crystal may be unstable against one.", "The values with spin–orbit coupling rest on a further run, with no atom moved and the spins started along c. All the others leave it out. With Pa to Cm we haven't tested the coupling's effect on the formation energy against measurement, and it can differ much between functionals and between programs.", "The hull is built from a list of measured and predicted phases of these elements, in the same method. Most of those were relaxed by a learned potential and then loosely by DFT, which in a few left the potential's cell as it was.", "In our tests the cohesive energies of Th to Cm missed by up to 1 eV per atom.", "Without spin–orbit coupling, which lowers free atoms of Tl, Pb, Bi and Po, the cohesive energy is too high.", "The density takes Pu's mass number as 244.", "A label such as Cl1 counts that element's sites, in the structure's order.", "The formation energy is relative to bcc K, fcc Pb, distorted δ-Pu (not its usual form, antiferromagnetic in r²SCAN+rVV10, unlike the real metal) and Cl₂ molecules.", "Our list of phases has no other structure of this formula, so none was compared.", "A partly filled 5f shell has several states in r²SCAN, and a calculation can end in one that is up to 0.1 eV per atom above the lowest, with another gap and another ranking of the magnetic orders.", "The moments on plutonium are the spins alone, without the orbital moment, which opposes the spin and is usually as large or larger. The real moments on plutonium, and their order, may be quite different, or they may vanish.", "Plutonium has no stable isotope, so this crystal is radioactive.", "r²SCAN+rVV10 can choose the wrong magnetic order, or give one to a crystal that really has none."], "caution": "Some of these results are doubtful; see the notes after them.", "structure": {"cell": {"a": 4.78, "b": 7.32, "c": 9.609}, "sites": [["K", "2q", 0, 0, 0.2478], ["Pb", "1f", 0.5, 0.5, 0], ["Pu", "1h", 0.5, 0.5, 0.5], ["Cl", "2m", 0, 0.2633, 0], ["Cl", "2n", 0, 0.291, 0.5], ["Cl", "4v", 0.5, 0.2741, 0.2786]], "relaxed_in": "r²SCAN+rVV10", "before_relaxation": {"source": "a calculated one from the Alexandria database", "space_group": "P2/m", "cell": {"a": 6.826, "b": 8.843, "c": 7.119, "beta": 92.54}, "sites": [["K", "2i", 0, 0.2476, 0], ["Pb", "1g", 0.5, 0, 0.5], ["Pu", "1h", 0.5, 0.5, 0.5], ["Cl", "2m", 0.2434, 0, 0.186], ["Cl", "2n", 0.2723, 0.5, 0.2001], ["Cl", "4o", 0.2919, 0.2805, 0.6408]]}}, "values": {"formation_energy_eV_per_atom": -2.008, "energy_above_hull_meV_per_atom": 56, "cohesive_energy_eV_per_atom": 3.6, "band_gap_eV": 0.52, "gap_is_direct": false, "least_direct_gap_eV": 0.54, "density_g_per_cm3": 4.02, "volume_Å3_per_atom": 28.02, "magnetic_order": "ferromagnetic", "kind_of_order_is_decided_in_this_method": false, "net_moment_μB_per_formula_unit": 4.0, "formation_energy_with_spin_orbit_eV_per_atom": -1.988, "band_gap_with_spin_orbit_eV": 0.6, "dimensions_of_bonding": 3, "is_polar": false, "nearest_neighbours_Å": {"Pu–Cl": 2.69, "Pb–Cl": 2.95, "K–Cl": 3.06}, "neighbours": {"K": "8 Cl (2 at 3.06, 4 at 3.13 and 2 at 3.23 Å) [KCl₈ cube]", "Pb": "8 Cl (4 at 2.95 and 4 at 3.15 Å) [PbCl₈ cube]", "Pu": "8 Cl (4 at 2.69 and 4 at 2.84 Å) [PuCl₈ cube]", "Cl1": "2 Pb at 2.95 Å and 2 K at 3.06 Å", "Cl2": "2 Pu at 2.84 Å (115° apart) and 2 K at 3.23 Å", "Cl3": "1 Pu at 2.69 Å, 2 K at 3.13 Å and 1 Pb at 3.15 Å"}, "lowest_mixture_of_other_formulas": [{"formula": "K2PuCl6", "space_group": "P2_1/c", "share_of_atoms": 0.75, "formation_energy_eV_per_atom": -2.264, "structure_is_from": "Alexandria"}, {"formula": "PbCl2", "space_group": "Pnma", "share_of_atoms": 0.25, "formation_energy_eV_per_atom": -1.464, "structure_is_from": "the Materials Project"}], "energy_above_that_mixture_meV_per_atom": 56}, "notes_on_the_results": {"notes": ["Another state ties with parallel spins, which are shown by convention.", "The crystal's relaxation moved far from the starting structure.", "The crystal's relaxation began in space group P2/m with 12 atoms in the primitive cell, and ended within 0.03 Å of the higher symmetry of space group Pmmm.", "Through its 8 Cl, Pb shares edges with 2 Pb and 2 Pu. Through its 8 Cl, Pu shares edges with 2 Pb and 2 Pu. That count leaves out K.", "The magnetic order is undecided, since the lowest states are too close to rank with confidence.", "The band gap is indirect, from the zone-boundary point k = (0.5, 0.5, 0.5) to the zone-boundary point k = (0.5, 0, 0). Both edges of the gap belong to the majority spin. The least direct gap within one spin lies at the zone-boundary point k = (0.5, 0.5, 0.5). r²SCAN puts the filled 5f levels of plutonium too high and the empty ones too low, so the real gap may be much wider than r²SCAN's, as it was by 1.5 to 2 eV in our tests of three dioxides. Here k is in the reciprocal axes of the conventional cell.", "Spin–orbit coupling changes the gap by at most a third, and on average narrows the direct gaps by under a third of the least one, so the bands are taken not to be inverted by it."]}, "run_times": {"relaxation_and_ground_state": ["The learned potential PET-OMat, first guess at the structure, which DFT may not use (12 atoms): 7 s on 4 vCPUs (Intel Xeon).", "r²SCAN+rVV10 single point (12 atoms, 24 k-points, spin-polarised): 1.7 min on 4 vCPUs (Intel Xeon).", "r²SCAN+rVV10 single point, 22 runs (spin-polarised): from 21 s (12 atoms, 72 k-points, light settings) to 2.7 min (48 atoms, 16 k-points, light settings) on 16 vCPUs (Intel Xeon), summing to 22 min.", "r²SCAN+rVV10 relaxation, 10 runs (spin-polarised): from 65 s (12 atoms, 48 k-points, 5 steps) to 19 min (12 atoms, 48 k-points, 37 steps) on 16 vCPUs (Intel Xeon), summing to 41 min.", "r²SCAN+rVV10 single point with band energies, 3 runs (12 atoms, spin-polarised): from 48 s (32 k-points, bands at 13 k-points) to 88 s (128 k-points, bands at 125 k-points) on 16 vCPUs (Intel Xeon), summing to 3.4 min.", "r²SCAN+rVV10+SOC single point with band energies, 2 runs (12 atoms, 32 k-points): 7.6 min (bands at 13 k-points) and 15 min (with a search for the band edges over many further k-points) on 16 vCPUs (Intel Xeon).", "Together these used 24 vCPU-hours."]}}